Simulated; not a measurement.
{"material": "amorphous Ta₇₄Al₂₆ oxide", "family": "amorphous high-κ oxides", "design": {"base": "Ta", "second": "Al", "second_percent": 26, "third": null, "third_percent": 0, "fourth": null, "fourth_percent": 0, "nitrogen": 0}, "nominal_atomic_percent": {"Al": 8.02, "O": 69.14, "Ta": 22.84}, "method": "One cell of this glass, which learned potentials quenched from the melt and DFT then relaxed. One cell's values scatter about the glass's. Springs kept the hot anions from pairing. So fast a quench leaves more disorder than a real glass has, and the composition may really crystallise or unmix. VASP then calculated the cells in r²SCAN+rVV10 at one k-point, without spin. A cell counts as relaxed if no force is over 0.15 eV/Å. A learned potential proposes how the ions follow a strain or a field, and directions in which it slides are pinned. That can leave one cell's modulus a fifth too high. The moduli are Voigt's averages, an upper bound. Neighbours are counted within 1.32 times the cation's usual distance to its three nearest anions, and their means are over the cations. The mean bond length averages each kind of bond's median. The formation energy is from the elements' crystals and molecules, whose runs had their own cutoff and k-meshes, with no correction. The electrons' responses are plain r²SCAN's. The spectrum is of independent electrons on a finer mesh, with the empty bands raised by HSE06's shift. Tauc's line is fitted where α is 30,000 to 200,000 per cm, and no gap is given where it ends well below the cells' lowest transitions. The index is at 633 nm, from ε∞ in a finite field, with that spectrum's dispersion.", "check_against_measurements": {"summary": "Against measurements on dense films and bulk glasses of oxides and oxynitrides, this method's mean error, and its root-mean-square error in a change, were: density 1% low and 5% (45 cases); Young's modulus 18% low and 21% (29 cases); index 1% high and 3% (34 cases); dielectric constant κ 3% low and 37% (76 cases); Tauc gap 13% low and 23% (31 cases, and 1 with no value). Over amorphous materials of all sorts, they were 1% high and 2% for 50 bond lengths, and 1% high and 13% for 53 coordination numbers. No formation energy or thermal conductivity was compared.", "properties": {"density": {"bar": "met", "least_change_taken_as_resolved": "12%"}, "Young's modulus": {"bar": "missed, with an error in a change of 21% (23% among films), against a bar of 11% and 64% for predicting no change", "least_change_taken_as_resolved": "26%"}, "refractive index": {"bar": "missed, with an error in a change of 4.1% among films, against a bar of 3.5% and 19% for predicting no change", "least_change_taken_as_resolved": "7%"}, "dielectric constant κ": {"bar": "missed, with an error in a change of 37% (45% among films), against a bar of 15% and 90% for predicting no change", "least_change_taken_as_resolved": "57%"}, "Tauc gap": {"bar": "missed, with an error in a change of 23%, against a bar of 9% and 39% for predicting no change", "least_change_taken_as_resolved": "26%"}, "mean bond length": {"bar": "missed, with an error in a change of 2.7% among films, against a bar of 2% and 22% for predicting no change", "least_change_taken_as_resolved": "4%"}, "mean coordination number": {"bar": "missed, with an error in a change of 13% (15% among films), against a bar of 10% and 69% for predicting no change", "least_change_taken_as_resolved": "17%"}}}, "atoms_in_the_cell": {"Al": 8, "O": 67, "Ta": 22}, "density_g_per_cm3": 6.919, "youngs_modulus_gpa": 103.323, "mean_coordination": 5.3, "mean_bond_length_angstrom": 1.917, "formation_energy_ev_per_atom": -3.057, "static_dielectric_constant": 16.174, "refractive_index": 2.04, "tauc_gap_ev": 4.585, "bulk_modulus_gpa": 83.945, "shear_modulus_gpa": 39.897, "electronic_dielectric_constant": 4.005, "hse06_gap_between_levels_at_gamma_ev": 4.581, "failures": [], "structure_from_the_learned_potential": {"cubic_cell_side_angstrom": 10.844, "positions_angstrom": {"Al": [[10.808, 1.972, 6.197], [1.082, 9.626, 0.621], [10.836, 6.928, 10.006], [9.085, 3.584, 1.424], [9.564, 8.969, 2.545], [7.997, 5.484, 5.521], [1.634, 7.598, 2.638], [3.789, 10.778, 10.685]], "O": [[3.516, 3.698, 10.658], [2.166, 0.974, 10.437], [6.846, 1.107, 4.813], [5.436, 4.755, 7.048], [1.897, 6.137, 6.167], [10.708, 5.189, 10.118], [1.421, 2.1, 5.169], [0.394, 4.224, 4.055], [1.062, 2.964, 9.813], [3.614, 2.007, 3.566], [1.142, 8.353, 10.274], [0.671, 6.994, 3.928], [4.427, 5.475, 2.203], [1.278, 6.816, 8.542], [2.545, 3.89, 2.298], [9.642, 7.204, 8.572], [6.754, 7.088, 8.318], [10.317, 2.329, 7.809], [5.882, 3.656, 9.564], [5.825, 9.486, 7.583], [1.589, 1.164, 2.193], [5.843, 9.102, 5.197], [8.222, 2.512, 2.574], [9.671, 6.032, 5.586], [10.666, 0.022, 0.341], [5.999, 3.584, 4.326], [3.491, 4.406, 4.902], [9.316, 7.273, 0.214], [4.62, 6.89, 5.28], [5.504, 9.935, 0.196], [10.714, 4.805, 7.529], [6.386, 7.194, 2.719], [4.3, 1.1, 1.17], [9.789, 5.213, 1.876], [2.479, 10.425, 4.331], [7.791, 3.882, 6.214], [8.246, 4.165, 8.759], [7.179, 6.936, 5.853], [9.018, 7.339, 2.944], [8.275, 4.826, 3.913], [9.456, 2.051, 5.091], [2.289, 1.344, 7.644], [10.499, 8.336, 6.395], [6.979, 1.431, 0.093], [4.373, 1.423, 9.526], [3.304, 7.842, 3.07], [8.01, 9.594, 9.56], [2.439, 9.24, 7.125], [5.504, 3.247, 1.776], [0.435, 8.821, 2.044], [6.461, 1.719, 7.467], [4.895, 9.909, 3.019], [8.115, 10.298, 6.585], [4.054, 7.05, 7.695], [9.597, 9.89, 4.018], [10.784, 2.792, 2.036], [8.23, 9.719, 1.635], [0.314, 0.177, 6.33], [4.315, 0.426, 6.144], [3.503, 6.665, 10.343], [7.648, 4.692, 0.978], [3.479, 9.511, 9.507], [9.637, 2.665, 10.766], [6.904, 7.251, 0.124], [1.675, 6.315, 1.399], [3.012, 4.002, 7.826], [2.748, 9.923, 1.222]], "Ta": [[2.843, 7.893, 9.026], [10.18, 5.73, 3.666], [5.046, 8.052, 3.685], [2.458, 10.806, 6.236], [6.693, 3.564, 7.822], [3.163, 5.335, 0.87], [8.037, 7.706, 9.486], [7.223, 10.415, 0.243], [3.603, 5.294, 6.529], [4.487, 3.762, 3.332], [2.76, 2.457, 9.043], [7.911, 6.425, 1.525], [10.083, 3.76, 9.056], [7.848, 2.7, 4.351], [6.189, 0.121, 6.34], [1.434, 2.775, 3.372], [5.753, 7.759, 6.746], [9.74, 9.888, 5.825], [5.36, 2.497, 0.109], [0.536, 1.716, 0.479], [3.414, 0.184, 2.734], [0.239, 6.511, 6.921]]}}, "structure_relaxed_by_dft": {"cubic_cell_side_angstrom": 10.814, "positions_angstrom": {"Al": [[10.777, 1.882, 6.26], [1.133, 9.636, 0.592], [10.793, 6.932, 9.945], [9.073, 3.548, 1.495], [9.589, 9.071, 2.495], [7.892, 5.511, 5.313], [1.641, 7.635, 2.651], [3.819, 10.769, 10.657]], "O": [[3.568, 3.706, 10.612], [2.19, 0.99, 10.416], [6.74, 0.791, 4.671], [5.476, 4.792, 6.915], [1.857, 6.129, 6.17], [10.753, 5.193, 10.09], [1.332, 2.078, 5.145], [0.363, 4.243, 4.031], [1.086, 2.979, 9.798], [3.592, 2.02, 3.569], [1.137, 8.343, 10.242], [0.705, 7.039, 3.965], [4.423, 5.504, 2.241], [1.233, 6.848, 8.481], [2.554, 3.873, 2.253], [9.586, 7.157, 8.52], [6.672, 6.984, 8.37], [10.308, 2.317, 7.85], [5.877, 3.566, 9.39], [5.745, 9.411, 7.666], [1.605, 1.178, 2.174], [5.766, 9.066, 5.272], [8.25, 2.559, 2.777], [9.601, 5.954, 5.518], [10.653, 0.021, 0.303], [5.983, 3.412, 4.33], [3.45, 4.406, 4.847], [9.301, 7.214, 0.204], [4.601, 6.842, 5.286], [5.489, 9.914, 0.195], [10.679, 4.807, 7.494], [6.396, 7.257, 2.759], [4.328, 1.139, 1.176], [9.824, 5.173, 1.859], [2.479, 10.411, 4.341], [7.846, 3.852, 5.958], [8.247, 4.232, 8.622], [7.178, 6.947, 5.885], [9.133, 7.43, 2.834], [8.084, 5.312, 3.598], [9.305, 1.608, 5.325], [2.291, 1.349, 7.624], [10.357, 8.346, 6.301], [6.998, 1.457, 0.058], [4.388, 1.404, 9.495], [3.299, 7.877, 3.076], [7.982, 9.517, 9.528], [2.457, 9.137, 7.115], [5.517, 3.296, 1.754], [0.493, 8.883, 2.042], [6.527, 1.761, 7.248], [4.92, 9.928, 3.042], [8.021, 10.188, 6.624], [4.018, 6.969, 7.694], [9.599, 9.947, 3.984], [10.726, 2.739, 2.076], [8.243, 9.8, 1.621], [0.372, 0.115, 6.433], [4.28, 0.428, 6.204], [3.469, 6.658, 10.318], [7.677, 4.617, 0.946], [3.446, 9.506, 9.495], [9.623, 2.686, 10.762], [6.89, 7.192, 0.225], [1.683, 6.328, 1.447], [3.044, 3.999, 7.788], [2.788, 9.908, 1.214]], "Ta": [[2.804, 7.894, 8.99], [10.16, 5.815, 3.625], [5.036, 8.063, 3.708], [2.431, 10.733, 6.253], [6.712, 3.602, 7.698], [3.162, 5.347, 0.89], [7.982, 7.623, 9.53], [7.213, 10.402, 0.214], [3.555, 5.313, 6.483], [4.482, 3.749, 3.324], [2.782, 2.467, 9.022], [7.919, 6.328, 1.642], [10.074, 3.789, 9.039], [7.714, 2.376, 4.511], [6.123, 0.007, 6.388], [1.409, 2.801, 3.372], [5.723, 7.669, 6.806], [9.657, 9.972, 5.795], [5.372, 2.517, 0.096], [0.543, 1.717, 0.478], [3.422, 0.197, 2.733], [0.149, 6.541, 6.878]]}}, "run_times": ["melt and quench on the learned potential PET-MAD-S 1.6 (with VASP's single points, to correct its pressure), 6 runs (97 to 104 atoms): 4,974 to 9,202 s each on 4 vCPUs (AMD EPYC, Intel Xeon).", "r²SCAN+rVV10 relaxation in VASP, 6 runs (97 to 104 atoms): 407 to 1,463 s each on 16 vCPUs (AMD EPYC, Intel Xeon).", "r²SCAN response to a field in VASP, 4 runs (97 to 104 atoms): 1,115 to 2,388 s each on 16 vCPUs (AMD EPYC, Intel Xeon).", "r²SCAN+rVV10 force constants in VASP, 4 runs (97 to 104 atoms): 504 to 847 s each on 16 vCPUs (AMD EPYC, Intel Xeon).", "r²SCAN+rVV10 elastic constants in VASP, 6 runs (97 to 104 atoms): 662 to 1,442 s each on 16 vCPUs (AMD EPYC).", "HSE06 levels in VASP, 4 runs (97 to 104 atoms): 165 to 269 s each on 16 vCPUs (AMD EPYC, Intel Xeon).", "r²SCAN optical spectrum in VASP, 4 runs (97 to 104 atoms): 478 to 1,072 s each on 16 vCPUs (AMD EPYC).", "r²SCAN response to a field in VASP (again, by damped steps, as the Born charges had missed their sum rule) (104 atoms): 1,782 s on 16 vCPUs (Intel Xeon)."]}